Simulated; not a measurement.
{"formula": "Cs3KSe4", "space_group": "Immm", "property": "refractive index and optical absorption", "method": {"name": "r²SCAN+rVV10 by independent particles, moved to HSE06's gap, without excitons, local fields, phonons or spin–orbit coupling", "program": "dft", "known_error": "In our tests on 54 crystals with direct gaps over 1.2 eV, it missed the refractive index measured below the gap by 3% on average, while Abbe numbers were about a quarter too high, and absorption near the edge was often only half the measured."}, "notes": ["Local fields, which are strong in a molecule or a molecular ion, would lower the index most along its bonds, and can halve the birefringence.", "The onsets share the error of HSE06's gap. In our tests on 150 semiconductors to which it gave 1 to 4 eV, HSE06 missed the measured gap by 0.3 eV on average, and was up to about 1 eV too narrow in ionic ones.", "Coordinates of k are in the reciprocal axes of the conventional cell."], "caution": "Some of these results are doubtful; see the notes after them.", "structure": {"cell": {"a": 5.246, "b": 6.433, "c": 19.702}, "sites": [["Cs", "2a", 0, 0, 0], ["Cs", "4j", 0.5, 0, 0.2962], ["K", "2c", 0.5, 0.5, 0], ["Se", "8l", 0, 0.3143, 0.3766]], "relaxed_in": "r²SCAN+rVV10", "starting_structure": "a calculated one from the Alexandria database"}, "values": {"refractive_index_at_long_wavelengths": 1.9, "electronic_permittivity": 3.61, "refractive_index_at_589_nm": 2.0, "refractive_index_at_589_nm_by_polarisation": {"along a": 1.86, "along b": 2.2, "along c": 1.91}, "birefringence_at_long_wavelengths": 0.263, "birefringence_at_589_nm": 0.339, "abbe_number": null, "onset_of_direct_absorption_at_1_per_μm_eV": 2.2, "onset_above_band_gap_eV": 0.47, "onset_of_direct_absorption_at_10_per_μm_eV": 4.66, "direct_absorption_at_589_nm_per_μm": 0.41, "efficiency_of_an_ideal_solar_cell_0.5_μm_thick_by_direct_absorption_percent": 12.8}, "ground_state": {"method": "r²SCAN+rVV10", "program": "dft", "energy_above_hull_meV_per_atom": 76, "magnetic_order": "none"}, "notes_on_the_results": {"notes": ["Every transition is moved up by 0.69 eV, which makes the least direct gap 1.90 eV, as in HSE06. The band gap in HSE06 is 1.73 eV, and without phonons nothing is absorbed between the two.", "The transition across r²SCAN+rVV10's least direct gap, at a point near k = (0, 0.5, 0), is forbidden or nearly so: its Kane energy 2|p|²/m is under 0.01 eV. The first transition at that point whose mean Kane energy is 1 eV or more lies 2.95 eV higher.", "Direct absorption that is under 1 per μm, but can still matter in a thick piece, begins at the least direct gap of 1.90 eV.", "Some polarisation reaches 1 per μm at 1.95 eV, and each has done so by 2.56 eV. But they don't all reach it at once until 2.95 eV. By axis, it is first reached at 1.95 eV along a, 2.56 eV along b and 2.19 eV along c.", "Up to 9 eV, the mean ε₂, smoothed by 0.1 eV, has peaks of 0.44 at 3.3 eV, 5.8 at 5.5 eV and 5.3 at 6.1 eV.", "Light of 589 nm lies above the direct gap, so the index there is the real part of a complex one, which we haven't tested and which can change fast with the wavelength. The mean index rises by 0.0495 from 656 to 486 nm, for an Abbe number of 20.1, which doesn't count, since the crystal absorbs at or near those wavelengths.", "Sunlight (AM1.5G) offers 21.6 mA/cm² above the band gap of 1.73 eV, of which a film 500 nm thick on a mirror, with no reflection at its front, absorbs 9.9 by direct transitions. With only the radiative loss of a perfect absorber with that gap, a film's efficiency would be 12.8%.", "The remaining notes are on the crystal's structure and ground state.", "At its size, the gap in r²SCAN+rVV10 is typically 20 to 40% too narrow, by our tests, and can be under half the real one."]}, "run_times": {"this_property": ["HSE06 single point with band energies (8 atoms, 64 k-points, bands at 5 k-points): 30 s on 16 vCPUs (Intel Xeon).", "r²SCAN+rVV10 single point with independent-particle optics (8 atoms, 64 k-points, 106 bands, k·p interpolation between the k-points): 1.8 min on 4 vCPUs (Intel Xeon).", "r²SCAN+rVV10 single point with independent-particle optics (8 atoms, 64 k-points, 1 k-point for the optics, 15 empty bands): 33 s on 4 vCPUs (Intel Xeon).", "Together these used 17 vCPU-minutes."]}}